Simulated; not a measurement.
{"formula": "RbInAl2Br8", "space_group": "R-3", "property": "band gap", "method": {"name": "HSE06, without phonons or spin–orbit coupling, but for the values that name the coupling", "program": "dft"}, "notes": ["HSE06's band edges were sought on its k-mesh, at points where the ground state's bands lie at or near their edges, and where its own levels pointed to a narrower gap. So a place that symmetry doesn't fix is usually taken from those bands, and is only rough.", "Coordinates of k are in the reciprocal axes of the conventional cell."], "structure": {"cell": {"a": 7.01, "c": 28.672}, "sites": [["Rb", "3a", 0, 0, 0], ["In", "3b", 0, 0, 0.5], ["Al", "6c", 0, 0, 0.2579], ["Br", "6c", 0, 0, 0.338], ["Br", "18f", -0.0038, 0.3917, 0.4359]], "relaxed_in": "r²SCAN+rVV10", "starting_structure": "a calculated one from the Alexandria database"}, "values": {"band_gap_eV": 4.4, "gap_type": "indirect", "valence_top_at": "near k = (0.14, 0.14, 0.25)", "conduction_bottom_at": "zone-boundary point k = (0, 0, 1.5)", "least_direct_gap_eV": 4.49, "least_direct_gap_at": "zone-boundary point k = (0, 0, 1.5)", "band_gap_with_spin_orbit_eV": 4.37}, "ground_state": {"method": "r²SCAN+rVV10", "program": "dft", "energy_above_hull_meV_per_atom": 8, "band_gap_eV": 3.89, "magnetic_order": "none"}, "notes_on_the_results": {"notes": ["The gap with spin–orbit coupling is HSE06's, less the 0.03 eV that the coupling takes from the gap in r²SCAN on this structure."], "on_the_method": {"known_error": "In our tests on ten ionic halides to which it gave 4 to 6 eV, HSE06 was 1.1 to 2.6 eV narrower than the measured band gap."}}, "run_times": {"this_property": ["HSE06 single point with band energies (12 atoms, 16 k-points, bands at 4 k-points): 13 s on 16 vCPUs (AMD EPYC).", "r²SCAN single point, 2 runs (12 atoms): 6 s (25 k-points) and 12 s (108 k-points) on 4 vCPUs (Intel Xeon).", "r²SCAN single point with band energies (12 atoms, 25 k-points, bands at 52 k-points): 4 s on 16 vCPUs (AMD EPYC).", "r²SCAN single point with band energies (12 atoms, 25 k-points, bands at 18 k-points): 10 s on 4 vCPUs (Intel Xeon).", "r²SCAN+SOC single point with band energies (12 atoms, 25 k-points, with a search for the band edges over many further k-points): 6 s on 16 vCPUs (AMD EPYC).", "Together these used 8.0 vCPU-minutes.", "Of these, the runs added for a study of the band edges with spin–orbit coupling (methods run: r²SCAN, r²SCAN+SOC) used 4.5 vCPU-minutes.", "A calculation may also rest on runs that weren't added for it."]}}